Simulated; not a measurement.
{"formula": "SiH", "space_group": "P-3m1", "property": "dielectric response", "method": {"name": "r²SCAN perturbation theory for the field, and r²SCAN+rVV10 finite displacements for the vibrations, at 0 K", "program": "dft", "known_error": "In our tests against measurements, in r²SCAN, electronic permittivities of main-group and closed-shell compounds were typically 4% too high (65 crystals), and static ones under 20 were 4% off (85, mostly measured at room temperature)."}, "notes": ["The indices and the reflectance, at normal incidence, hold well below the gap and above the vibrations, and the polarisability is by Clausius and Mossotti's relation. A single permittivity is a mean over directions, and the single index and the reflectance follow from the mean electronic permittivity. The principal indices are listed lowest first, and the birefringence is their spread.", "Tensors have x along a and y in the plane of a and b.", "The listed frequencies are harmonic, at Γ and transverse, with each degenerate set given once. Stability away from Γ wasn't calculated.", "The remaining notes are on the crystal's structure and ground state.", "The gap in r²SCAN+rVV10 is typically 20 to 30% too narrow, by our tests."], "structure": {"cell": {"a": 3.869, "c": 4.992}, "sites": [["Si", "2d", "1/3", "2/3", 0.0717], ["H", "2d", "1/3", "2/3", 0.3706]], "relaxed_in": "r²SCAN+rVV10", "starting_structure": "a measured one from the Crystallography Open Database"}, "values": {"static_permittivity": 6.41, "electronic_permittivity": 5.85, "ionic_permittivity": 0.56, "refractive_index": 2.42, "principal_refractive_indices": [1.823, 2.667, 2.667], "birefringence": 0.844, "reflectance_below_the_gap": 0.172, "electronic_polarisability_Å3_per_formula_unit": 4.77, "static_permittivity_tensor": [[7.93, 0, 0], [0, 7.93, 0], [0, 0, 3.37]], "electronic_permittivity_tensor": [[7.11, 0, 0], [0, 7.11, 0], [0, 0, 3.32]], "born_charges_e": [{"site": "Si", "mean": 0.37}, {"site": "H", "mean": -0.37}], "infrared_active_frequencies_cm-1": [509, 2170], "permittivity_that_each_adds": [0.54, 0.02], "other_optical_frequencies_cm-1": [395, 507, 747, 2188], "highest_polar_longitudinal_frequency_cm-1": 2185}, "ground_state": {"method": "r²SCAN+rVV10", "program": "dft", "energy_above_hull_meV_per_atom": 49, "magnetic_order": "none"}, "notes_on_the_results": {"notes": ["Of the 0.56 that the ions add to the mean permittivity, 0.54 comes from the vibration at 509 cm⁻¹ (kinetic energy 97% H). The polar vibrations' mean frequency, weighted by what each adds and taken over inverse squares, is 516 cm⁻¹.", "The lowest optical vibration's kinetic energy is 97% Si, and the highest one's 97% H.", "The structure's symmetry forbids piezoelectricity.", "The remaining notes are on the crystal's structure and ground state.", "Its volume ends 6% smaller and its cell's c ends 8% shorter than in the measured structure from which it began. The calculation leaves out thermal and zero-point expansion."]}, "run_times": {"this_property": ["r²SCAN+rVV10 finite-difference Γ-point phonons with their ground state (4 atoms, 288 k-points): 7 s on 16 vCPUs (AMD EPYC).", "r²SCAN DFPT permittivity and Born charges with their ground state (4 atoms, 288 k-points, 972-point k-mesh for the density and further k-points of its own for the field's response): 18 s on 4 vCPUs (AMD EPYC).", "Together these used 3.1 vCPU-minutes."]}}